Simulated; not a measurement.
{"property": "capture of carriers at a defect's level", "host": "diamond", "formula": "C", "space_group": "Fd-3m", "defect": "Al on a site of C next to B on a site of C", "symbol": "Al_C–B_C", "level": "(0/-1)", "series": ["Capture at the levels of Al_C–B_C in diamond", "Capture at the (0/-1) level of Al_C in diamond, alone and with a neighbouring defect", "Capture at the (0/-1) level of B_C in diamond, alone and with a neighbouring defect"], "method": "Every value is calculated by DFT, and not measured, in our plane-wave PAW DFT code. Each is under its method's name: the screened hybrid HSE06; DD-r²SCAN, which is r²SCAN with a share of 1/ε∞ = 0.173 of unscreened exact exchange; the middle-range hybrid HISS; or plain r²SCAN, whose gap is too narrow. The cell has 216 sites, on r²SCAN's lattice, with a shifted 2×2×2 k-mesh and smooth cutoffs centred on 390 eV (HSE06, DD-r²SCAN, HISS and r²SCAN). Each charge's start came from a search of many sites, shapes and spins in r²SCAN and HSE06, on an earlier build. HSE06 relaxed those starts. To find two states that a downhill path joins, one charge's structure is then given the other charge and relaxed. Each method relaxed both states at those spins, and followed each along the line through the minima, with closed shells kept unpolarised. Lower electronic states were searched for at both minima's structures, and not at the other points. The points take a looser SCF tolerance than the default, which moved a test's energy by under 0.2 meV. Where the carrier leaves its orbital on the defect, the difference of the two curves is extended as a straight line. Levels have Kumagai and Oba's correction (Phys. Rev. B 89, 195205), and count from that method's own band edges. Cross-sections follow Alkauskas, Yan and Van de Walle (Phys. Rev. B 90, 075202), on each method's anharmonic curves. All take HSE06's electron–phonon coupling with the bands within 26 meV of the edge, uncorrected for the cell's charge, and a point charge's Sommerfeld factor at HSE06's harmonic mean mass. That analysis is by our own code. There is no spin–orbit coupling, dispersion term, vibrational entropy or narrowing of the gap by vibrations.", "lab_check": {"result": "This kind missed most of the marks that were set before it was compared with measurements. Only its levels passed. The figures are HSE06's, mostly for Si, Ge and GaN, and no gate oxide or silicon nitride was checked.", "levels": "Passed in HSE06 and DD-r²SCAN, and missed in the other two. 55 of 57 were found, and missed by 0.13 eV on average (10% of the gap), and by up to 0.67. DD-r²SCAN's missed by 0.13, HISS's by 0.18 and r²SCAN's by 0.28. Differences within a host missed by 0.14 eV, which is 90% of their mean size, though those over 0.2 eV had the right sign in 93% of pairs. The only three in oxides (Ga₂O₃ and ZnO) were all about 0.4 eV too shallow (34 to 71% of their depth). HSE06's gaps of GaN and AlN are 8% too narrow, and the other hybrids' 5 to 16% too wide. Oxides' gaps may be further off.", "relaxation_energies": "Missed. 20 were too large by 0.17 eV on average (53% of the measured mean), as an offset and not a factor, and the other hybrids' were larger still. In GaN about 0.07 eV of that comes from how the measured ones are defined. Changes within a host were good to 28%, and those over 0.1 eV had the right sign in 96% of pairs. Ten phonon energies were 37% too low, largely as they leave out the ions beyond the cell.", "light": "Missed. All 16 energies were too low, by 0.45 eV on average (17%; DD-r²SCAN's missed by 12% and HISS's by 11%) and by up to 1.3 in ZnO, though changes over 0.2 eV within a host all had the right sign. Ten widths in GaN were within 11% on average, but their order was unreliable.", "cross_sections": "Missed badly. 30 of 44 got a value. The 16 that release under three times their relaxation energy were off by a median factor of 10, and by up to 10⁵. The other 14 were off by a median factor of about 6,000, and by up to 10¹⁰ or more, nearly all too low, as were all 7 at attractive centres.", "barriers": "Missed. The cross-sections' own had a value for only 11, which missed by 0.02 eV on average, or as much as their size. Of the 16 classical barriers on the curves, 8 were under 0.1 eV, and the rest were 0.12 to 2.3 eV. So a high barrier or a small cross-section here doesn't show that the real capture is slow."}, "known_error": "A random sample, of 69 levels of 25 defects, was repeated in HSE06 in a cell about twice as large, at one k-point. In gaps over 2 eV the levels moved by 0.3% of the gap on average, the relaxation energies by 1.5% of their mean and the barriers by 5% of theirs. In narrower gaps those were 1.3%, 7% and 27%, the last mostly in a few cases. Cross-sections typically moved under twofold, but at worst by over 10⁵ (in Ge). By the later, fuller set of those repeats, about one in nine distances between the minima, and one in seven Huang–Rhys factors, moved by 10% or more. Searching 26 crossings in all coordinates changed their barriers by about 20% of their mean, and lowered 5 by over 0.1 eV. In a small cell, VASP's HSE06 repeated 172 sums of the two relaxation energies to 0.3% of their mean in the wider gaps, and to 0.5% in the narrower. In one more it ended in another electronic state, and was 55% higher. A barrier that rests on an extended curve is rough. Searching 61 defects again, with three times the random moves, found a lower state at 7 of their 183 stable charges (4%).", "definitions": "Q is the mass-weighted distance along the straight line from the higher charge's minimum (x = 0) to the lower's (x = 1). A charge's relaxation energy is its energy at the other's structure above its own minimum. Its phonon energy is from the cell's curvature along Q about that minimum, and its Huang–Rhys factor counts the phonons in its relaxation. A barrier on the curves is the least classical energy at which the two states meet, with the carrier at its band's edge. Tunnelling or a crossing off the line can make a real activation energy far lower, and a repulsive centre's field adds to it. Marcus's is (released − λ)²/4λ, for the mean relaxation energy λ, where the two are within twofold. A capture is inverted if it releases more than the final charge's relaxation energy. Light's energies are vertical ones, between the level and that band's edge. They're given where they lie in the gap and both charges keep the carrier on the defect, and don't show that it glows. A width is at half height, for a Gaussian. It takes one vibration along the line for all those in the cell, and so is narrower than they would give wherever soft and stiff ones both take part. A cross-section is for direct capture by many phonons alone, into one final structure, and is the coefficient over √(3kT/m), with the density-of-states mass. It leaves out capture through excited or hydrogen-like states, other vibrations, Auger capture and light, so a real one can be far larger. The carrier is taken to be in its band, though many oxides trap holes by themselves. A host's atom between the sites, with an empty site beside it, has sometimes just swung aside by about 1 Å, with its bonds whole. A small v is a vacancy.", "band_gap_eV": {"HSE06": 5.29, "DD-r²SCAN": 5.59, "HISS": 6.02, "r²SCAN": 4.36}, "level_above_valence_band_eV": {"HSE06": 2.24, "DD-r²SCAN": 2.25, "HISS": 2.49, "r²SCAN": 1.71}, "distance_between_the_minima_u½Å": {"HSE06": 0.73, "DD-r²SCAN": 0.73, "HISS": 0.75, "r²SCAN": 0.67}, "longest_move_of_an_atom_Å": {"HSE06": 0.15, "DD-r²SCAN": 0.15, "HISS": 0.16, "r²SCAN": 0.14}, "states": [{"charge": 0, "net_spin_μB": 0, "structure_in_HSE06": "One Al lies on a 4-fold site of C, with 3 C at 1.79 Å and 1 B at 1.95 Å. One B lies 0.50 Å from a 4-fold site of C, with 3 C at 1.52 Å and 1 Al at 1.95 Å. Those two atoms are 1.95 Å apart.", "relaxation_energy_eV": {"HSE06": 0.46, "DD-r²SCAN": 0.47, "HISS": 0.54, "r²SCAN": 0.39}, "phonon_energy_meV": {"HSE06": 85, "DD-r²SCAN": 86, "HISS": 89, "r²SCAN": 84}, "Huang_Rhys_factor": {"HSE06": 5.4, "DD-r²SCAN": 5.5, "HISS": 6.1, "r²SCAN": 4.6}}, {"charge": -1, "net_spin_μB": 1, "structure_in_HSE06": "One Al lies on a 4-fold site of C, with 3 C at 1.78 Å and 1 B at 1.86 Å. One B lies 0.35 Å from a 4-fold site of C, with 3 C at 1.54 Å and 1 Al at 1.86 Å. Those two atoms are 1.86 Å apart.", "relaxation_energy_eV": {"HSE06": 0.49, "DD-r²SCAN": 0.51, "HISS": 0.57, "r²SCAN": 0.43}, "phonon_energy_meV": {"HSE06": 93, "DD-r²SCAN": 95, "HISS": 97, "r²SCAN": 94}, "Huang_Rhys_factor": {"HSE06": 5.3, "DD-r²SCAN": 5.3, "HISS": 5.8, "r²SCAN": 4.6}}], "electron_capture": {"reaction": "Al_C–B_C(0) + e⁻ → Al_C–B_C(-1)", "centre": "neutral", "energy_released_eV": {"HSE06": 3.05, "DD-r²SCAN": 3.33, "HISS": 3.53, "r²SCAN": 2.65}, "barrier_rests_on_an_extended_curve_in": "HSE06, DD-r²SCAN, HISS and r²SCAN", "barrier_on_the_curves_eV": {"HSE06": "over 2.5", "DD-r²SCAN": "over 2.5", "HISS": "over 2.5", "r²SCAN": "over 2.5"}, "Marcus's_barrier_eV": {"HSE06": "over 2.5", "DD-r²SCAN": "over 2.5", "HISS": "over 2.5", "r²SCAN": "over 2.5"}, "emitted_light_eV": {"HSE06": 2.56, "DD-r²SCAN": 2.83, "HISS": 2.96, "r²SCAN": 2.22}, "its_width_at_0_K_eV": {"HSE06": 0.47, "DD-r²SCAN": 0.48, "HISS": 0.51, "r²SCAN": 0.45}, "absorbed_light_that_frees_the_carrier_eV": {"HSE06": 3.51, "DD-r²SCAN": 3.8, "HISS": 4.07, "r²SCAN": 3.04}, "doubts_on_the_cross_section": "In HSE06 the capture releases over three times its relaxation energy, where one vibration gives far too little, and other routes usually take over.", "direct_multiphonon_cross_section_at_300_K_cm²": {"HSE06": "under 1e-24", "DD-r²SCAN": "under 1e-24", "HISS": "under 1e-24", "r²SCAN": "under 1e-24"}, "in_HSE06": {"coupling_eV_per_u½Å": 0.11, "coupling_taken_at": "Al_C–B_C(-1)", "Sommerfeld_factor_at_300_K": 1.0}}, "hole_capture": {"reaction": "Al_C–B_C(-1) + h⁺ → Al_C–B_C(0)", "centre": "attractive", "energy_released_eV": {"HSE06": 2.24, "DD-r²SCAN": 2.25, "HISS": 2.49, "r²SCAN": 1.71}, "barrier_on_the_curves_eV": {"HSE06": "over 2.5", "DD-r²SCAN": "over 2.5", "HISS": "over 2.5", "r²SCAN": "not found, as too few points count"}, "Marcus's_barrier_eV": {"HSE06": 1.63, "DD-r²SCAN": 1.6, "HISS": 1.69, "r²SCAN": 1.02}, "emitted_light_eV": {"HSE06": 1.78, "DD-r²SCAN": 1.78, "HISS": 1.95, "r²SCAN": 1.32}, "its_width_at_0_K_eV": {"HSE06": 0.45, "DD-r²SCAN": 0.46, "HISS": 0.5, "r²SCAN": 0.41}, "absorbed_light_that_frees_the_carrier_eV": {"HSE06": 2.74, "DD-r²SCAN": 2.76, "HISS": 3.06, "r²SCAN": 2.14}, "doubts_on_the_cross_section": "In HSE06 the capture releases over three times its relaxation energy, where one vibration gives far too little, and other routes usually take over. An attractive centre often captures much faster through its hydrogen-like states.", "direct_multiphonon_cross_section_at_300_K_cm²": {"HSE06": 8.4e-24, "DD-r²SCAN": 9.3e-24, "HISS": 7.7e-24}, "its_range_among_the_hybrids_in_decades": 0.1, "in_HSE06": {"coupling_eV_per_u½Å": 0.097, "coupling_taken_at": "Al_C–B_C(0)", "Sommerfeld_factor_at_300_K": 16.0, "coefficient_at_300_K_cm³_per_s": 1.3e-16, "cross_section_cm²": {"150 K": 1.2e-23, "450 K": 1.3e-23}, "its_activation_energy_near_300_K_eV": 0.01}}, "agreement_between_methods": {"the_level_lies": {"in the gap's lower half": "HSE06, DD-r²SCAN, HISS and r²SCAN"}, "the_lower_barrier_on_the_curves_is": {"neither, within 0.05 eV or both too high": "HSE06, DD-r²SCAN and HISS"}, "the_electron's_capture_is": {"inverted": "HSE06, DD-r²SCAN, HISS and r²SCAN"}, "the_hole's_capture_is": {"inverted": "HSE06, DD-r²SCAN, HISS and r²SCAN"}, "range_of_λ_among_the_hybrids_as_percent_of_its_mean": 15}, "atoms_in_HSE06": {"orbital_that_takes_the_carrier": "By Löwdin's projections at x = 0.5 and one k-point, which can make like atoms differ, it has 44% on B1 (mostly p) and 12% on Al1 (mostly p), and 2% on the half of the atoms that is furthest from the defect.", "bonds_and_near_distances_that_change_most_Å_from_0_to_-1": ["Al1–B1 1.948 → 1.861", "C3–C8 1.590 → 1.539", "C1–C7 1.589 → 1.539", "C2–C9 1.589 → 1.539", "C11–C6 1.522 → 1.510", "C10–C4 1.522 → 1.510"], "columns": "atom | place at x = 0, in Å from the defect's middle | move to x = 1, in Å | moments at x = 0 and 1, in μB", "nearest_atoms": ["Al1 | 0.56 -0.56 0.56 | 0.04 -0.04 0.04 | 0.00 0.17", "B1 | -0.56 0.56 -0.56 | 0.09 -0.09 0.09 | 0.00 0.32", "C1 | -1.18 -0.69 -1.18 | -0.03 0.03 -0.03 | 0.00 0.05", "C2 | -1.18 1.18 0.69 | -0.03 0.03 -0.03 | 0.00 0.05", "C3 | 0.69 1.18 -1.18 | -0.03 0.03 -0.03 | 0.00 0.05", "C4 | 1.61 -1.61 -0.42 | 0.02 -0.02 0.01 | 0.00 0.02", "C5 | 1.61 0.42 1.61 | 0.02 -0.01 0.02 | 0.00 0.02", "C6 | -0.42 -1.61 1.61 | 0.01 -0.02 0.02 | 0.00 0.02", "C7 | -2.08 0.28 -2.08 | 0.00 -0.02 0.00 | 0.00 0.04", "C8 | -0.28 2.08 -2.08 | 0.02 0.00 0.00 | 0.00 0.04", "C9 | -2.08 2.08 -0.28 | 0.00 0.00 0.02 | 0.00 0.04", "C10 | 2.42 -2.42 0.59 | 0.01 -0.01 0.00 | 0.00 0.01", "C11 | 0.59 -2.42 2.42 | 0.00 -0.01 0.01 | 0.00 0.01"]}, "curves_in_HSE06": {"columns": "x | Q in u½Å | the cell's energy in eV above its own minimum, of Al_C–B_C(0) | of Al_C–B_C(-1). Brackets mark a point that the curve leaves out, as one charge's electrons are changing their state there or before it, and a dash one that wasn't obtained.", "points": ["-2.49 | -1.80 | 2.577 | (4.044)", "-1.80 | -1.30 | 1.388 | (2.923)", "-1.16 | -0.84 | 0.593 | 1.953", "-0.55 | -0.40 | 0.137 | 1.109", "0.00 | 0.00 | 0.000 | 0.494", "0.25 | 0.18 | 0.028 | 0.286", "0.50 | 0.36 | 0.114 | 0.131", "0.75 | 0.54 | 0.258 | 0.034", "1.00 | 0.73 | 0.461 | 0.000", "1.51 | 1.10 | 1.069 | 0.152", "2.01 | 1.46 | 1.911 | 0.615", "2.51 | 1.82 | 3.011 | 1.411", "3.02 | 2.19 | 4.444 | 2.609"]}, "host_crystal": {"primitive_cell_Å": ["0.0000 1.7799 -1.7799", "-1.7799 -1.7799 0.0000", "0.0000 1.7799 1.7799"], "supercell_matrix": [[-3, 0, 3], [-3, 0, -3], [-3, -6, -3]], "nearest_image_Å": 10.7, "means_over_directions_in_r²SCAN": {"optical_permittivity": 5.78, "static_permittivity": 5.78}, "masses_of_one_band_and_valley_in_HSE06": {"electron": {"density_of_states": 0.48, "harmonic_mean": 0.37}, "hole": {"density_of_states": 0.61, "harmonic_mean": 0.33}}}, "run_times": ["HSE06 relaxation and search for lower electronic states in our DFT code, 3 runs (216 atoms): 24 to 25 s each on one H100.", "HSE06 in our DFT code: both charges' relaxations, the points of both curves, and the searches for lower electronic states (216 atoms): 213 s on one H100.", "HSE06 relaxation of the perfect supercell, and band edges in the primitive cell, in our DFT code (216 atoms): 9 s on one H200.", "HSE06 electron–phonon couplings with the band edges in our DFT code (216 atoms): 111 s on one H100.", "DD-r²SCAN in our DFT code: both charges' relaxations, the points of both curves, and the searches for lower electronic states (216 atoms): 226 s on one H100.", "DD-r²SCAN relaxation of the perfect supercell, and band edges in the primitive cell, in our DFT code (216 atoms): 15 s on one H200.", "HISS in our DFT code: both charges' relaxations, the points of both curves, and the searches for lower electronic states (216 atoms): 341 s on one H100.", "HISS relaxation of the perfect supercell, and band edges in the primitive cell, in our DFT code (216 atoms): 27 s on one H200.", "r²SCAN in our DFT code: both charges' relaxations, the points of both curves, and the searches for lower electronic states (216 atoms): 986 s on 32 vCPUs (Intel Xeon 6975P-C).", "r²SCAN relaxation of the perfect supercell, and band edges in the primitive cell, in our DFT code (216 atoms): 27 s on 32 vCPUs (Intel Xeon)."]}